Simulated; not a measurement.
{"formula": "AuGa", "space_group": "I4/mcm", "property": "orbital make-up of the electronic states", "method": {"name": "r²SCAN, with Löwdin's projections of the states", "program": "our DFT code", "known_error": "In our tests on 61 crystals, our DFT code and VASP agreed within 0.05 eV on a centre and 1 point on a share nine times in ten, but another choice of orbitals often changes a share by 10 to 60% of itself, and typically moves a centre by 0.1 eV, or by 0.3 for an early metal's d and 0.7 for a metal's p."}, "notes": ["Our DFT code projects the states on free atoms' orbitals, made orthogonal by Löwdin's method, and our own script averages over energy, so counts and shares are approximate.", "A shell's centre is the mean energy of the middle 80% of its filled states, over all its element's atoms, and its marks are the means around their 10% and 90% points. Its count includes its share of the bonds, so a formally empty shell has one too.", "Energies are from the Fermi level, and states are counted down to −12 eV, or −17 for Ga 4s and Ga 4p. A shell may have gaps between its marks, so its centre is a mean and needn't be a level. Weight in a distant band can pull a mark far out, and the centre too.", "Densities of states are of both spins, and are converged to about 5%, except beside narrow peaks and in dips. Those at the Fermi level are averaged over about 0.1 eV, so beside a steep edge they take in its tail.", "The rest of the states lies in shells that aren't named, such as most elements' outer s, or in no orbital, as between the atoms. Most metals' empty p shells aren't projected on, so their neighbours' counts and shares take in part of that weight.", "These states are calculated without spin–orbit coupling, which would split Au 5d."], "values": {"filled_shells": {"Au 5d": {"electrons_per_atom": 9.6, "centre_eV": -4.98, "lower_mark_eV": -6.5, "upper_mark_eV": -3.8}, "Ga 4s": {"electrons_per_atom": 1.3, "centre_eV": -6.55, "lower_mark_eV": -10.2, "upper_mark_eV": -1.5}, "Ga 4p": {"electrons_per_atom": 2.2, "centre_eV": -3.9, "lower_mark_eV": -8.4, "upper_mark_eV": -0.7}}, "states_at_the_fermi_level_per_eV_per_atom": 0.19, "mean_states_per_eV_per_atom_in_ranges_from_the_fermi_level": {"−1.5 to 0 eV": 0.3, "−0.3 to 0 eV": 0.17, "0 to 0.3 eV": 0.24, "0 to 1.5 eV": 0.26}, "shares_at_the_fermi_level_percent": {"Ga 4p": 69, "Au 5d": 11, "Ga 4s": 9, "the rest": 11}, "states_at_the_fermi_level_per_eV_per_atom_of_its_element": {"Au 5d": 0.043, "Ga 4s": 0.033, "Ga 4p": 0.26}}, "structure": {"cell": {"a": 8.728, "c": 4.887}, "sites": [["Au", "8h", 0.1831, 0.6831, 0], ["Ga", "8h", 0.3893, 0.8893, 0]], "relaxed_in": "r²SCAN", "starting_structure": "a calculated one from the Alexandria database"}, "ground_state": {"method": "r²SCAN", "program": "our DFT code", "energy_above_hull_meV_per_atom": 67, "magnetic_order": "none"}, "notes_on_the_results": {"notes": ["Within 1.5 eV of the Fermi level the density of states, per eV and atom and averaged over about 0.1 eV, is highest (0.53) at +1.35 eV. Within 1.5 eV of the Fermi level it is lowest (0.13) at +0.90 eV.", "The remaining notes are on the crystal's structure and ground state.", "The crystal lies 67 meV per atom above another structure of this formula, a measured one (COD 9008926) in space group Pnma."]}, "run_times": {"this_property": ["Our DFT code, r²SCAN single point with density of states (8 atoms, 8×8×8 k-mesh, 16×16×16 k-mesh for the density of states): 74 s on 16 vCPUs (Intel Xeon)."]}}